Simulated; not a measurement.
{"formula": "Ca3MnN3", "space_group": "P6_3/m", "property": "relaxed structure and formation energy", "method": {"name": "r²SCAN", "program": "dft", "known_error": "On compounds other than oxides and halides in our tests, it missed measured formation enthalpies by 0.06 eV per atom and volumes by 1.6% on average. Its competing phases and elements may have used any of our builds. Put on one zero, their energies agreed within 0.13 meV per atom in nine of ten, but about one magnetic run in fifty ended in another state."}, "notes": ["A learned potential took the relaxation's first steps, and DFT finished it. No distortion of lower symmetry was looked for, except any that an order of spins or orbitals brings, so the crystal may be unstable against one.", "The hull is built from a list of measured and predicted phases of these elements, in the same method. Most of those were relaxed by a learned potential and then loosely by DFT, which in a few left the potential's cell as it was.", "In our tests the cohesive energies of 22 transition metals missed by 0.4 eV per atom on average, and a compound carries its elements' errors in proportion.", "The formation energy is relative to fcc Ca, antiferromagnetic δ-Mn (lower in r²SCAN than its usual form) and N₂ molecules.", "r²SCAN can choose the wrong magnetic order, or give one to a crystal that really has none."], "caution": "Some of these results are doubtful; see the notes after them.", "values": {"formation_energy_eV_per_atom": -1.02, "energy_above_hull_meV_per_atom": 24, "cohesive_energy_eV_per_atom": 4.43, "band_gap_eV": 0.27, "gap_is_direct": true, "least_direct_gap_eV": 0.27, "density_g_per_cm3": 3.25, "volume_Å3_per_atom": 15.88, "magnetic_order": "antiferromagnetic", "kind_of_order_is_decided_in_this_method": true, "net_moment_μB_per_formula_unit": 0.0, "dimensions_of_bonding": 3, "is_polar": false, "nearest_neighbours_Å": {"Mn–N": 1.77, "Ca–N": 2.42}, "neighbours": {"Ca": "5 N (1 at 2.42, 3 at 2.51 and 1 at 2.73 Å) [distorted CaN₅ square pyramid]", "Mn": "3 N at 1.77 Å [MnN₃ trigonal plane]", "N": "1 Mn at 1.77 Å and 5 Ca (1 at 2.42, 3 at 2.51 and 1 at 2.73 Å)"}, "shortest_distances_of_other_pairs_Å": {"Ca–Mn": 2.95, "Ca–Ca": 3.41}, "lowest_mixture_of_other_formulas": [{"formula": "Ca8Mn3N8", "space_group": "C2/m", "share_of_atoms": 0.775, "formation_energy_eV_per_atom": -0.987, "structure_is_from": "the Materials Project"}, {"formula": "Ca5MnN5", "space_group": "Pbcm", "share_of_atoms": 0.225, "formation_energy_eV_per_atom": -1.027, "structure_is_by_analogy": true}], "energy_above_that_mixture_meV_per_atom": -24}, "structure": {"cell": {"a": 7.161, "c": 5.005}, "sites": [["Ca", "6h", 0.3665, 0.0947, 0.25], ["Mn", "2c", "1/3", "2/3", 0.25], ["N", "6h", 0.1118, 0.7116, 0.25]], "relaxed_in": "r²SCAN", "before_relaxation": {"source": "a calculated one from the Open Quantum Materials Database", "space_group": "P6_3/m", "cell": {"a": 7.18, "c": 4.958}, "sites": [["Ca", "6h", 0.3637, 0.0912, 0.25], ["Mn", "2c", "1/3", "2/3", 0.25], ["N", "6h", 0.1089, 0.7049, 0.25]]}}, "notes_on_the_results": {"notes": ["Through its 5 N, Ca shares edges with 6 Ca and 1 Mn, and corners with 8 Ca (Ca–N–Ca 81 to 170°) and 3 Mn. Through its 3 N, Mn shares edges with 3 Ca, and corners with 9 Ca.", "The crystal lies 24 meV per atom above another structure of this formula, one from the Materials Project in space group Cmcm. That structure has a formation energy of −1.044 eV per atom and 15.2 Å³ per atom, and is listed with 14 atoms in its primitive cell. On its own mesh of k-points, that structure's gap is 0.5 eV in r²SCAN (a full calculation may find another magnetic order, and a gap that differs by about 1 eV). The Materials Project or the COD lists a sample in that space group.", "The relaxed crystal is itself among the listed phases, one built by analogy with a form of Ca₃FeN₃.", "The band gap is direct, at K.", "Calculated moments can open a gap as narrow as this crystal's in one that is really a metal, as r²SCAN's do in TaSe₂, though a real gap may also be wider."]}, "run_times": {"relaxation_and_ground_state": ["The learned potential PET-OMat, first guess at the structure, which DFT may not use (14 atoms): 12 s on 4 vCPUs (AMD EPYC).", "r²SCAN single point, 2 runs (14 atoms): 11 s (288 k-points, light settings) and 12 s (80 k-points, spin-polarised) on 4 vCPUs (AMD EPYC).", "r²SCAN single point, 14 runs (spin-polarised): from 8 s (14 atoms, 288 k-points, light settings) to 32 s (28 atoms, 144 k-points, light settings) on 16 vCPUs (AMD EPYC), summing to 4.2 min.", "r²SCAN relaxation, 2 runs (14 atoms, spin-polarised): 12 s (96 k-points, 4 steps) and 15 s (216 k-points, 6 steps) on 16 vCPUs (AMD EPYC).", "r²SCAN single point with band energies, 2 runs (14 atoms, 216 k-points, spin-polarised): 20 s (bands at 27 k-points) and 25 s (bands at 97 k-points) on 16 vCPUs (AMD EPYC).", "Together these used 89 vCPU-minutes."]}}